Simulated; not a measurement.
{"formula": "RhF6", "space_group": "Pnma", "property": "magnetic ground state among collinear orders", "method": {"name": "r²SCAN+rVV10", "program": "dft", "known_error": "On insulators without a U in our tests, it told rightly whether a magnet has a net moment or is an antiferromagnet in 124 of 135, missed measured ordered moments by 0.4 μB on average, and gave an order to 9 of 22 that really have none. Its competing phases and elements may have used any of our builds. Put on one zero, their energies agreed within 0.13 meV per atom in nine of ten, but about one magnetic run in fifty ended in another state."}, "notes": ["The moments are spins alone, and a site's is that within a sphere whose radius is about 0.4 of its atom's shortest bond. That holds only a third to three quarters of a 4d or 5d ion's spin.", "A label such as F1 counts that element's sites, in the structure's order.", "Without a U, the gap in r²SCAN+rVV10 of a compound with moments on an open d shell can be several times too narrow."], "caution": "Some of these results are doubtful; see the notes after them.", "structure": {"cell": {"a": 9.039, "b": 8.3, "c": 4.796}, "sites": [["Rh", "4c", 0.1267, 0.25, 0.0887], ["F", "4c", 0.0073, 0.25, 0.7807], ["F", "4c", 0.2452, 0.25, 0.3984], ["F", "8d", 0.011, 0.0942, 0.2479], ["F", "8d", 0.2427, 0.0944, 0.9306]], "relaxed_in": "r²SCAN+rVV10", "starting_structure": "a calculated one from the Materials Cloud three-dimensional crystals database, as copied in the data set Massive Atomic Diversity"}, "values": {"magnetic_order": "antiferromagnetic", "kind_of_order_is_decided_in_this_method": true, "net_moment_μB_per_formula_unit": 0.0, "site_moments_μB": {"Rh": [1.31, -1.31], "F1": [0.2, -0.2], "F2": [0.19, -0.19], "F3": [0.19, -0.19], "F4": [0.2, -0.2]}, "list_of_orders": [{"order": "the ground state's order (spins opposed in all of the Rh–Rh pairs at 4.78 Å and 3/4 at 4.81 Å)", "energy_meV_per_magnetic_atom": -8.9}, {"order": "spins opposed in half of the Rh–Rh pairs at 4.78 Å and all at 4.81 Å", "energy_meV_per_magnetic_atom": -8.8}, {"order": "spins opposed in half of the Rh–Rh pairs at 4.78 Å and 3/4 at 4.81 Å", "energy_meV_per_magnetic_atom": -7.2}, {"order": "spins opposed in all of the Rh–Rh pairs at 4.78 Å and half at 4.81 Å", "energy_meV_per_magnetic_atom": -6.8}, {"order": "parallel spins", "energy_meV_per_magnetic_atom": 0}]}, "ground_state": {"method": "r²SCAN+rVV10", "program": "dft", "energy_above_hull_meV_per_atom": 0}, "notes_on_the_results": {"notes": ["By their coarse meshes of k-points, the list's energies can be several meV off.", "An estimate puts this formula's other structure higher. It rests on a stored DFT result in the DFT code's r²SCAN, shifted by a fit to the scale of the DFT code's r²SCAN+rVV10. Only the shift depends on a structure that a learned potential relaxed.", "Spins are opposed in all of the Rh–Rh pairs at 4.78 Å and in all at 4.80 Å. The spins form (011) layers 1.3 to 2.8 Å apart, two up and two down.", "This is the lowest state found from 18 collinear starts. The list's distances and energies, per Rh, are from rougher runs with fewer k-points, on the structure relaxed from parallel spins. With the two compared states relaxed and with the full k-points, this state lies 9.0 meV per Rh below parallel spins. The list leaves out further states, from −5.6 up.", "The ground state leaves out spin–orbit coupling, which is strong on Rh, and can change or remove the moments, and with them the order and any gap."]}}